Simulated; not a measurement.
{"formula": "ZrCoP", "space_group": "Pnma", "property": "Seebeck coefficient against doping and temperature", "of": {"carriers": "holes"}, "method": {"name": "Boltzmann equation at a constant relaxation time, on HSE06's bands with spin–orbit coupling, as our own script fitted them to its levels and r²SCAN's", "program": "The DFT code and BoltzTraP2 26.3.1", "known_error": "In our tests on five undoped semimetals at 300 K, it had the wrong sign in two, and missed the measured coefficients by 8 to 79 μV/K, while it gave another, Fe₂VAl, a false gap of about 1 eV. In later tests with the DFT code on ScAs and WSi₂, whose bands overlap by over 1 eV, it had the right signs, and missed their small coefficients by up to 7 μV/K. Our only test on a doped crystal whose bands overlap by over 0.1 eV in r²SCAN was Cu₃SbSe₄, which is really a semiconductor, and there it missed measured coefficients by up to 370 μV/K."}, "notes": ["BoltzTraP2 interpolated the bands from 683 k-points that symmetry leaves distinct, and misses further points near the edges by about 3 meV.", "Each mass is that of one parabolic band with as many holes and the same conductivity or Seebeck coefficient. Those are of the holes alone, and count the undoped crystal's own among them.", "The values without an axis are for grains of all orientations side by side.", "While one sign of carrier conducts, the coefficient depends on how the relaxation time changes with energy, and not on its length. The second set of values has scattering in proportion to the density of states, which in doped crystals missed measurements by more, nearly always falling short, and sometimes had the wrong sign. Among undoped semimetals it had the measured sign in CoSi, NbP, NbAs, TaAs and ScAs, but on r²SCAN's bands not in Fe₂VAl.", "Doping only moves the Fermi level in the static crystal's bands, which is crude at 10²¹ per cm³. Phonon drag and polarons are left out, and whether the crystal can be so doped or so heated isn't calculated."], "caution": "Some of these results are doubtful; see the notes after them.", "values": {"net_doping_per_cm3": [1e+18, 1e+19, 1e+20, 1e+21], "seebeck_coefficient_microvolt_per_K": {"300 K": [-19, -18, -8, 55], "600 K": [-25, -24, -16, 53], "900 K": [-29, -28, -22, 36]}, "seebeck_coefficient_with_scattering_by_density_of_states_microvolt_per_K": {"300 K": [-25, -26, -39, -92], "600 K": [-46, -47, -50, -74], "900 K": [-50, -50, -52, -63]}, "seebeck_coefficient_by_axis_microvolt_per_K": {"a": {"300 K": [29, 29, 30, 39], "600 K": [46, 46, 50, 58], "900 K": [36, 37, 42, 67]}, "b": {"300 K": [-20, -19, -10, 58], "600 K": [-28, -27, -18, 57], "900 K": [-32, -31, -25, 37]}, "c": {"300 K": [-62, -62, -52, 73], "600 K": [-64, -63, -57, 40], "900 K": [-58, -57, -53, 10]}}, "conductivity_over_relaxation_time_1e18_per_ohm_m_s": {"300 K": [21, 21, 20, 25], "600 K": [26, 26, 26, 28], "900 K": [34, 33, 33, 33]}, "conductivity_over_relaxation_time_by_axis_1e18_per_ohm_m_s": {"a": {"300 K": [16, 16, 17, 25], "600 K": [16, 16, 16, 23], "900 K": [17, 17, 17, 22]}, "b": {"300 K": [30, 30, 28, 36], "600 K": [39, 39, 38, 41], "900 K": [50, 50, 49, 49]}, "c": {"300 K": [16, 16, 14, 15], "600 K": [25, 25, 23, 20], "900 K": [33, 33, 32, 28]}}, "undoped_seebeck_coefficient_microvolt_per_K": {"300 K": -19, "600 K": -25, "900 K": -29}, "undoped_seebeck_coefficient_with_scattering_by_density_of_states_microvolt_per_K": {"300 K": -25, "600 K": -46, "900 K": -50}, "undoped_seebeck_coefficient_by_axis_microvolt_per_K": {"a": {"300 K": 29, "600 K": 46, "900 K": 36}, "b": {"300 K": -20, "600 K": -28, "900 K": -32}, "c": {"300 K": -62, "600 K": -64, "900 K": -58}}, "undoped_conductivity_over_relaxation_time_1e18_per_ohm_m_s": {"300 K": 21, "600 K": 26, "900 K": 34}, "undoped_conductivity_over_relaxation_time_by_axis_1e18_per_ohm_m_s": {"a": {"300 K": 16, "600 K": 16, "900 K": 17}, "b": {"300 K": 30, "600 K": 39, "900 K": 50}, "c": {"300 K": 17, "600 K": 25, "900 K": 33}}, "undoped_carriers_of_each_sign_per_cm3": {"300 K": 1.3e+20, "600 K": 2.6e+20, "900 K": 4.4e+20}, "fermi_level_below_the_valence_band_top_eV": {"300 K": [0.18, 0.18, 0.2, 0.28], "600 K": [0.15, 0.15, 0.17, 0.25], "900 K": [0.12, 0.12, 0.13, 0.22]}, "conductivity_mass_in_electron_masses": {"300 K": [0.39, 0.4, 0.48, 1.2], "600 K": [0.78, 0.79, 0.85, 1.4], "900 K": [1.2, 1.2, 1.2, 1.6]}, "seebeck_mass_in_electron_masses": {"300 K": [0.6, 0.61, 0.75, 2.5], "600 K": [1.2, 1.3, 1.4, 2.4], "900 K": [1.9, 1.9, 1.9, 2.4]}, "highest_power_factor_over_relaxation_time_1e10_W_per_m_K2_s": {"300 K": 7.6, "600 K": 7.9, "900 K": 4.4}, "doping_at_that_power_factor_per_cm3": {"300 K": 1e+21, "600 K": 1e+21, "900 K": 1e+21}, "seebeck_coefficient_at_that_power_factor_microvolt_per_K": {"300 K": 55, "600 K": 53, "900 K": 36}, "overlap_of_these_bands_eV": 0.29}, "structure": {"cell": {"a": 6.317, "b": 3.685, "c": 7.109}, "sites": [["Zr", "4c", 0.0174, 0.25, 0.1843], ["Co", "4c", 0.137, 0.25, 0.5605], ["P", "4c", 0.276, 0.25, 0.8889]], "relaxed_in": "r²SCAN", "starting_structure": "a calculated one from the Materials Project"}, "ground_state": {"method": "r²SCAN", "program": "dft", "energy_above_hull_meV_per_atom": 0, "magnetic_order": "none"}, "notes_on_the_results": {"notes": ["The bands are r²SCAN's, corrected by a fit to HSE06's own levels at 54 k-points. Near the edges the fit misses a point that is left out of it by about 19 meV, on average.", "The bands have an overlap of 0.29 eV, against an overlap of 0.25 eV in r²SCAN with spin–orbit coupling. A narrow gap or an overlap can change much with the method, and these results with it.", "Within 0.3 eV of their top, the valence bands have maxima at a point near k = (0.37, 0, 0) (2 valleys), at a point near k = (0, 0, 0.42) (2 valleys, 0.22 eV lower) and at Γ (one valley, 0.22 eV lower). Here k is in the reciprocal axes of the conventional cell. Valleys with a barrier of under 15 meV between them count as one.", "If the real crystal has a gap, even HSE06 may leave it too narrow or closed, since the structure was relaxed without one, which can move the bonds that set it.", "The undoped crystal's own electrons and holes change the coefficient by 10 μV/K or more up to 10²¹ per cm³ at 300 K, up to 10²¹ at 600 K and up to 10²¹ at 900 K, and the second set's often at heavier doping and lower temperature too. Those values, of which some even have their sign reversed, hang on the overlap, and on giving electrons and holes the same relaxation time.", "The undoped values hang on the overlap, and the coefficient above all on the assumption that electrons and holes have the same relaxation time.", "The highest power factor is sought among the dopings of 10¹⁷ to 10²¹ per cm³ that give the coefficient the carriers' own sign, and leave the Fermi level within 0.5 eV of the overlap. At 300, 600 and 900 K it is still rising at one of those limits. At 300, 600 and 900 K its coefficient is under 100 μV/K in size, so the carriers' own conduction of heat would leave a poor thermoelectric."]}, "run_times": {"this_property": ["r²SCAN+SOC single point with band energies, 13 runs (12 atoms, 320 k-points): from 19 s (bands at 9 k-points) to 53 s (bands at 95 k-points) on 16 vCPUs (AMD EPYC), summing to 7.9 min.", "Gaussian-process model of a hybrid's correction to the bands, 4 runs: 2 to 3 s each on 4 vCPUs (Intel Xeon), summing to 11 s.", "HSE06+SOC single point with band energies, 4 runs (12 atoms, 45 k-points, light settings): from 8.2 min (bands at 9 k-points) to 17 min (bands at 12 k-points) on 16 vCPUs (AMD EPYC), summing to 45 min.", "BoltzTraP2, band interpolation and Boltzmann transport (12 atoms, 12 bands, 683 irreducible k-points): 23 s on 4 vCPUs (Intel Xeon).", "BoltzTraP2, band interpolation and search for valleys (12 atoms, 12 bands, 683 irreducible k-points): 19 s on 4 vCPUs (Intel Xeon).", "Together these used 14 vCPU-hours."]}}